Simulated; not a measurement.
{"formula": "NaCdGaF6", "space_group": "P-31c", "property": "spin–orbit splittings at the band edges", "method": {"name": "r²SCAN with spin–orbit coupling", "program": "dft", "known_error": "In our tests on 11 semiconductors with no atom heavier than tellurium, r²SCAN's split-off energies were typically 5% under the measured ones (in Carrier and Wei, arXiv:cond-mat/0403409), while its gaps are usually too narrow, and its spin splittings have had only one test against measurement (Sakano et al., arXiv:1205.3005)."}, "notes": ["The bands, and so the gap, were made self-consistent with spin–orbit coupling, with no atom moved.", "The crystal has an inversion, which with time reversal keeps every level twofold, so no band's spins are split.", "The remaining notes are on the crystal's structure and ground state.", "The gap of a halide in r²SCAN is typically 25 to 35% too narrow, by our tests."], "structure": {"cell": {"a": 5.397, "c": 9.189}, "sites": [["Na", "2c", "1/3", "2/3", 0.25], ["Cd", "2b", 0, 0, 0], ["Ga", "2d", "2/3", "1/3", 0.25], ["F", "12i", 0.0481, 0.3712, 0.6336]], "relaxed_in": "r²SCAN", "starting_structure": "a calculated one from the Alexandria database"}, "values": {"r²SCAN_gap_without_the_coupling_eV": 5.26, "r²SCAN_gap_with_the_coupling_eV": 5.24, "valence_top_at": "Γ", "conduction_bottom_at": "Γ", "valence_spin_splitting_meV": 0, "valence_spin_splitting_coefficient_α_eV_Å": 0, "conduction_spin_splitting_meV": 0, "conduction_spin_splitting_coefficient_α_eV_Å": 0}, "ground_state": {"method": "r²SCAN", "program": "dft", "energy_above_hull_meV_per_atom": 12, "magnetic_order": "none"}, "notes_on_the_results": {"notes": ["Without the coupling, neither edge is a threefold level that lies clear of the other bands, so no split-off energy is given."]}, "run_times": {"this_property": ["r²SCAN+SOC single point with band energies (18 atoms, 48 k-points, with a search for the band edges over many further k-points): 23 s on 16 vCPUs (AMD EPYC)."]}}